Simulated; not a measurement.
{"formula": "C16H22ORu", "space_group": "P-1", "property": "Mössbauer parameters", "of": {"nucleus": "99Ru"}, "method": {"name": "r²SCAN+rVV10", "program": "dft", "known_error": "In our tests its isomer shifts missed 11 measured ones by 0.06 mm/s on average, of a range of 1.9."}, "notes": ["The parameters are for atoms at rest. Velocities are for the γ ray of 89.4 keV. The coupling is eQVzz, for the excited level's tabulated quadrupole moment Q of +231 mb (Stone, IAEA, INDC(NDS)-0833, 2021).", "The isomer shift is against Ru metal, from the density at the nucleus by a straight line that is fitted to the measured shifts of 11 sites. Four of those are complex ions, which we calculated in salts of our own choice. We haven't compared this nucleus's calculated couplings with measured ones.", "The remaining notes are on the crystal's structure and ground state.", "In a crystal of molecules, the gap in r²SCAN+rVV10 was typically 35 to 45% narrower than by G₀W₀ in our tests."], "structure": {"cell": {"a": 7.254, "b": 8.39, "c": 11.68, "alpha": 99.8, "beta": 100.08, "gamma": 108.7}, "sites": [["Ru", "2i", 0.1558, 0.1937, 0.2341], ["H", "2i", 0.0281, 0.2262, 0.0013], ["H", "2i", 0.0276, 0.1504, 0.784], ["H", "2i", 0.0672, 0.3672, 0.5069], ["H", "2i", 0.0723, 0.5701, 0.6654], ["H", "2i", 0.0395, 0.1969, 0.5796], ["H", "2i", 0.1113, 0.4519, 0.7717], ["H", "2i", 0.139, 0.6903, 0.1428], ["H", "2i", 0.2056, 0.7813, 0.8737], ["H", "2i", 0.2249, 0.0888, 0.8614], ["H", "2i", 0.2379, 0.7788, 0.6008], ["H", "2i", 0.2346, 0.6919, 0.3683], ["H", "2i", 0.2461, 0.9597, 0.3461], ["H", "2i", 0.2506, 0.5121, 0.005], ["H", "2i", 0.2801, 0.324, 0.5713], ["H", "2i", 0.3519, 1.003, 0.6176], ["H", "2i", 0.3716, 0.917, 0.7446], ["H", "2i", 0.3566, 0.4741, 0.4251], ["H", "2i", 0.3977, 0.7483, 0.2047], ["H", "2i", 0.4114, 0.1706, 0.4407], ["H", "2i", 0.419, 0.4147, 0.8449], ["H", "2i", 0.4342, 0.6145, 0.6938], ["H", "2i", 0.4783, 0.3636, 0.0807], ["C", "2i", 0.0224, 0.5285, 0.742], ["C", "2i", 0.0551, 0.684, 0.8408], ["C", "2i", 0.0901, 0.0494, 0.7893], ["C", "2i", 0.0863, 0.9385, 0.6797], ["C", "2i", 0.0785, 0.3233, 0.0855], ["C", "2i", 0.099, 0.1378, 0.4077], ["C", "2i", 0.123, 0.2642, 0.5219], ["C", "2i", 0.2016, 0.581, 0.2929], ["C", "2i", 0.2522, 0.6422, 0.1824], ["C", "2i", 0.2703, 0.905, 0.6602], ["C", "2i", 0.2568, 0.4871, 0.0943], ["C", "2i", 0.2655, 0.0948, 0.3794], ["C", "2i", 0.2675, 0.0831, 0.1273], ["C", "2i", 0.3217, 0.4698, 0.3299], ["C", "2i", 0.4422, 0.4166, 0.2612], ["C", "2i", 0.454, 0.4637, 0.1429], ["O", "2i", 0.3424, 0.0122, 0.0677]], "relaxed_in": "r²SCAN+rVV10", "starting_structure": "a measured one from the Crystallography Open Database"}, "values": {"sites": {"Ru": {"isomer_shift_mm_per_s": -0.33, "quadrupole_coupling_mm_per_s": -0.76, "Vzz_1e21_V_per_m2": -9.81, "asymmetry": 0.77, "Vzz_axis": "at 37° to its shortest bond (to C)"}}}, "ground_state": {"method": "r²SCAN+rVV10", "program": "dft", "energy_above_hull_meV_per_atom": 144, "magnetic_order": "none"}, "notes_on_the_results": {"notes": ["By Löwdin's projections, Ru's d orbitals hold 7.00 electrons, and dxy + dx²−y² − (dxz + dyz)/2 − dz² is −0.07, with z along the axis of Vzz. These counts move charge from anions to cations, so they compare only between sites with like neighbours, and to about 0.03 electron. A positive imbalance makes Vzz more positive, but uneven p orbitals, which aren't counted, often outweigh it.", "The remaining notes are on the crystal's structure and ground state.", "Its volume ends 7% smaller than in the measured structure from which it began. The calculation leaves out thermal and zero-point expansion."]}, "run_times": {"this_property": ["r²SCAN+rVV10 single point with electric field gradients (80 atoms, 60 k-points): 34 s on 16 vCPUs (Intel Xeon).", "r²SCAN+rVV10 single point (80 atoms, 60 k-points): 1.8 min on 16 vCPUs (Intel Xeon).", "Together these used 38 vCPU-minutes."]}}